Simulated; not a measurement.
{"formula": "Ba7Al4Bi9", "space_group": "Pmmn", "property": "electric field gradients and quadrupole couplings", "method": {"name": "r²SCAN+rVV10", "program": "dft", "known_error": "In our tests on 74 crystals, 83 quadrupole couplings of various elements lay typically 10% from the measured ones, and within 25% four times in five, though small ones can be far off."}, "notes": ["The gradients are for atoms at rest. Vzz is the tensor's principal value of largest size. A coupling is the size of eQVzz/h, for the isotope's tabulated quadrupole moment Q (Stone, IAEA, INDC(NDS)-0833, 2021, and for Bi arXiv:2503.19488). A site's number counts its element's sites in the structure's order. The gradients are calculated with harder PAW data than usual, which can change the gradients at elements other than Bi by about a tenth.", "Spin–orbit coupling is left out, which can move the gradients at and beside Bi. In our tests it moved some heavy elements' by next to nothing, and Bi's in Bi₂Se₃ by over half."], "caution": "Some of these results are doubtful; see the notes after them.", "structure": {"origin_choice": 2, "cell": {"a": 11.152, "b": 18.31, "c": 7.28}, "sites": [["Ba", "2a", 0.25, 0.25, 0.0795], ["Ba", "4e", 0.25, 0.5418, 0.0409], ["Ba", "8g", 0.0204, 0.626, 0.5426], ["Al", "4e", 0.25, 0.1208, 0.7413], ["Al", "4f", 0.5685, 0.25, 0.9466], ["Bi", "2a", 0.25, 0.25, 0.5426], ["Bi", "2b", 0.25, 0.75, 0.3231], ["Bi", "2b", 0.25, 0.75, 0.7854], ["Bi", "4e", 0.25, 0.005, 0.5157], ["Bi", "8g", 0.0418, 0.1149, 0.9579]], "relaxed_in": "r²SCAN+rVV10", "starting_structure": "a guess, made by putting other elements into another crystal's structure, and relaxing or resizing it with learned potentials"}, "values": {"sites": {"Ba1": {"Vzz_1e21_V_per_m2": 4.17, "asymmetry": 0.44, "isotope": "137Ba", "quadrupole_coupling_size_MHz": 23.8, "highest_NQR_line_MHz": 12.3}, "Ba2": {"Vzz_1e21_V_per_m2": 4.01, "asymmetry": 0.6, "isotope": "137Ba", "quadrupole_coupling_size_MHz": 22.9, "highest_NQR_line_MHz": 12.1}, "Ba3": {"Vzz_1e21_V_per_m2": 3.66, "asymmetry": 0.82, "isotope": "137Ba", "quadrupole_coupling_size_MHz": 20.9, "highest_NQR_line_MHz": 11.5}, "Al1": {"Vzz_1e21_V_per_m2": -1.1, "asymmetry": 0.21, "isotope": "27Al", "quadrupole_coupling_size_MHz": 3.89, "highest_NQR_line_MHz": 1.16}, "Al2": {"Vzz_1e21_V_per_m2": 1.97, "asymmetry": 0.08, "isotope": "27Al", "quadrupole_coupling_size_MHz": 6.97, "highest_NQR_line_MHz": 2.09}, "Bi1": {"Vzz_1e21_V_per_m2": 23.0, "asymmetry": 0.77, "Vzz_axis": "along b", "isotope": "209Bi", "quadrupole_coupling_size_MHz": 235, "highest_NQR_line_MHz": 37.2}, "Bi2": {"Vzz_1e21_V_per_m2": -55.7, "asymmetry": 0.96, "Vzz_axis": "along b", "isotope": "209Bi", "quadrupole_coupling_size_MHz": 568, "highest_NQR_line_MHz": 87.3}, "Bi3": {"Vzz_1e21_V_per_m2": -51.5, "asymmetry": 0.97, "isotope": "209Bi", "quadrupole_coupling_size_MHz": 526, "highest_NQR_line_MHz": 80.6}, "Bi4": {"Vzz_1e21_V_per_m2": 30.0, "asymmetry": 0.21, "Vzz_axis": "towards a neighbouring Al", "isotope": "209Bi", "quadrupole_coupling_size_MHz": 306, "highest_NQR_line_MHz": 50.9}, "Bi5": {"Vzz_1e21_V_per_m2": -41.2, "asymmetry": 0.65, "Vzz_axis": "at 87° to its shortest bond (to Al)", "isotope": "209Bi", "quadrupole_coupling_size_MHz": 420, "highest_NQR_line_MHz": 67.6}}}, "ground_state": {"method": "r²SCAN+rVV10", "program": "dft", "energy_above_hull_meV_per_atom": 0, "magnetic_order": "none"}, "notes_on_the_results": {"notes": ["By Löwdin's projections, Bi2's p orbital along the axis of Vzz holds 1.43 electrons, and the two across it 1.09 each on average; Bi3's p orbital along the axis of Vzz holds 1.43 electrons, and the two across it 1.10 each on average; Bi5's p orbital along the axis of Vzz holds 1.39 electrons, and the two across it 1.15 each on average. These counts move charge from anions to cations, so they compare only between sites with like neighbours, and to about 0.03 electron. In our tests such counts followed large changes of a gradient, but not always those of about 10%.", "At Ba1, Ba2, Ba3, Al1 and Al2, a coarser mesh of k-points may change the gradient by up to a quarter, or by 0.04 × 10²¹ V/m² where it is small.", "Where the asymmetry is near 1, Vzz's sign and axis say little."]}, "run_times": {"this_property": ["r²SCAN+rVV10 single point with electric field gradients (40 atoms, 105 k-points, 800 eV cutoff): 3.6 min on 32 vCPUs (Intel Xeon).", "r²SCAN+rVV10 single point with electric field gradients (40 atoms, 40 k-points, 800 eV cutoff): 5.1 min on 16 vCPUs (Intel Xeon).", "r²SCAN+rVV10 single point (40 atoms, 60 k-points): 2.4 min on 16 vCPUs (Intel Xeon).", "Together these used 3.9 vCPU-hours."]}}